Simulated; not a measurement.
{"formula": "Tm2Ni3B6", "space_group": "Cmmm", "property": "Bader charges", "method": {"name": "r²SCAN, with Bader's analysis of the density", "program": "our DFT code", "known_error": "In our tests on ten compounds of lanthanides with 4f in the core, our DFT code's charge on the lanthanide was 0.03 to 0.08 e higher than VASP's, and no other element's differed by more."}, "notes": ["Sites are numbered by element in the order of the structure's list, and are given only where an element's atoms differ by 0.05 e or more.", "A Bader charge is not an oxidation state: in a salt it's usually smaller, and in an alloy it also counts how the atoms share the space.", "Our own script averages the atoms' charges, and gives any maximum of the density on a bond between two like atoms of a non-metal or metalloid to those atoms.", "Electrons between the atoms, as in an electride, count as an atom's unless the density has a maximum there.", "The remaining notes are on the crystal's structure and ground state.", "Tm is calculated as trivalent, with its 4f electrons held in the core, so their moment and levels are left out. Its PAW file is pslibrary's, regenerated with an added f projector that was set by agreement with VASP."], "caution": "The crystal's structure or ground state is in some doubt; see the notes after the results.", "structure": {"cell": {"a": 7.63, "b": 8.569, "c": 3.422}, "sites": [["Tm", "4i", 0, 0.2245, 0], ["Ni", "2c", 0.5, 0, 0.5], ["Ni", "4g", 0.2734, 0, 0], ["B", "4h", 0.1126, 0, 0.5], ["B", "8q", 0.2337, 0.3502, 0.5]], "relaxed_in": "r²SCAN", "starting_structure": "a calculated one from the Materials Project"}, "values": {"mean_charges_e": {"Tm": 1.77, "Ni": -0.14, "B": -0.52}, "charges_of_unlike_sites_e": {"B1": -0.47, "B2": -0.54}, "mean_basin_volumes_Å3": {"Tm": 12.6, "Ni": 11.2, "B": 8.8}}, "ground_state": {"method": "r²SCAN", "program": "our DFT code", "energy_above_hull_meV_per_atom": 0, "magnetic_order_without_4f_moments": "ferromagnetic"}, "notes_on_the_results": {"notes": ["The remaining notes are on the crystal's structure and ground state.", "DFT often gives a metal weak moments, outside its 4f shells, that the real one lacks, so this one's may not be real."]}, "run_times": {"this_property": ["Our DFT code, r²SCAN single point with Bader charges (11 atoms, 768 k-points, spin-polarised): 45 s on 16 vCPUs (AMD EPYC)."]}}